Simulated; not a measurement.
{"formula": "C32H20Cu2Mo4N4O17", "space_group": "P-1", "property": "surface energy and band edges", "of": {"face": "(0 1 1)", "terminations": ["H (out of CH), with H (out of C2H4) at 0.45 Å, H at 0.65 Å, C (out of CH) at 1.04 Å, C2H (out of C4H) at 1.47 Å, H at 1.77 Å, COH at 1.98 Å, C at 2.09 Å, C (out of CH) at 2.36 Å, OH at 2.57 Å, C (out of C2O) at 2.74 Å, O at 3.09 Å, CN at 3.26 Å, N at 3.40 Å, MoC2O (out of MoC2O2) at 3.63 Å and Mo at 3.91 Å beneath it as cut", "O (out of MoC2O2), with CO (out of C2O) at 0.91 Å, H (out of CH) at 1.32 Å, 2 C (out of C4H) at 2.14 Å, H (out of CH) at 2.68 Å, C2H3 (out of C2H4) at 3.18 Å, H at 3.33 Å, C (out of CH) at 3.72 Å and C4H at 4.18 Å beneath it as cut"]}, "method": {"name": "r²SCAN+rVV10 on a slab", "program": "dft"}, "notes": ["The cut isn't flat, but goes round some atoms.", "The cut breaks 1.0 Cu–O (1.97 Å) and 1.0 Mo–O (2.31 Å) bonds per nm², for the two new faces together.", "The slab's two sides differ, so its energy and stress are their means, and any pair of numbers is in the order of the terminations.", "The slab is bare and stoichiometric. A learned potential (PET-OMat) chose its cut.", "The remaining notes are on the crystal's structure and ground state.", "r²SCAN binds monovalent Cu in oxides too weakly against divalent Cu and the metal, by about 0.1 eV for each Cu atom in our test against measurement. So it makes Cu₂O unstable against CuO and Cu, though the real one is stable.", "Without a U, the gap in r²SCAN+rVV10 of a compound with moments on an open d shell can be several times too narrow.", "r²SCAN+rVV10 can choose the wrong magnetic order, or give one to a crystal that really has none."], "caution": "Some of these results are doubtful; see the notes after them.", "values": {"mean_surface_energy_J_per_m2": null, "ionisation_energy_eV": null, "electron_affinity_eV": null}, "structure": {"cell": {"a": 7.386, "b": 10.142, "c": 11.393, "alpha": 78.69, "beta": 87.56, "gamma": 84.25}, "sites": [["N", "2i", 0.1284, 0.4811, 0.6678], ["N", "2i", 0.1703, 0.2618, 0.5741], ["H", "2i", 0.0533, 0.5735, 0.8096], ["H", "2i", 0.1556, 0.7953, 0.7112], ["H", "2i", 0.1508, 0.0589, 0.595], ["H", "2i", 0.2031, 0.4202, 0.0763], ["H", "2i", 0.2878, 0.8221, 0.5013], ["H", "2i", 0.3091, 0.0429, 0.3956], ["H", "2i", 0.4016, 0.709, 0.3295], ["H", "2i", 0.4181, 0.2474, 0.2702], ["H", "2i", 0.4591, 0.5, 0.2494], ["H", "2i", 0.4417, 0.2625, 0.0113], ["Cu", "2i", 0.0631, 0.294, 0.7335], ["Mo", "2i", 0.1333, 0.9958, 0.1384], ["Mo", "2i", 0.4355, 0.0533, 0.8599], ["C", "2i", 0.1129, 0.5878, 0.72], ["C", "2i", 0.17, 0.7128, 0.6629], ["C", "2i", 0.2, 0.146, 0.5359], ["C", "2i", 0.2048, 0.4932, 0.5565], ["C", "2i", 0.2283, 0.686, 0.0881], ["C", "2i", 0.2307, 0.3742, 0.507], ["C", "2i", 0.2428, 0.7268, 0.5483], ["C", "2i", 0.2648, 0.6146, 0.492], ["C", "2i", 0.2892, 0.1379, 0.4263], ["C", "2i", 0.3219, 0.3758, 0.3956], ["C", "2i", 0.3325, 0.4558, 0.0426], ["C", "2i", 0.3492, 0.2524, 0.3555], ["C", "2i", 0.3539, 0.6152, 0.3782], ["C", "2i", 0.3636, 0.5904, 0.037], ["C", "2i", 0.3844, 0.4997, 0.3333], ["C", "2i", 0.4679, 0.3663, 0.0065], ["O", "1a", 0, 0, 0], ["O", "2i", -0.0109, 0.1169, 0.7583], ["O", "2i", 0.0729, 0.1512, 0.1697], ["O", "2i", 0.0819, 0.6417, 0.136], ["O", "2i", 0.2747, 0.8024, 0.0844], ["O", "2i", 0.3315, 0.2137, 0.8045], ["O", "2i", 0.317, 0.939, 0.8132], ["O", "2i", 0.3533, 0.9497, 0.2372], ["O", "2i", 0.3547, 0.0506, 0.0257]], "relaxed_in": "r²SCAN+rVV10", "starting_structure": "a measured one from the Crystallography Open Database", "slab": {"atoms": 237, "thickness_A": 24.7, "surface_cell": {"a": 7.39, "b": 13.69, "gamma": 87.8}}}, "ground_state": {"method": "r²SCAN+rVV10", "program": "dft", "energy_above_hull_meV_per_atom": 191, "magnetic_order": "ferromagnetic", "kind_of_order_is_decided_in_this_method": false}, "notes_on_the_results": {"notes": ["As cut, the slab has an electric field inside, from a polar cut or from charge that passes between its sides, and it wasn't relaxed. Another termination of this face needn't have one. Such a field tilts a slab's levels, and makes its energy depend on its thickness. So its figures are unreliable, and none is given as a value.", "The remaining notes are on the crystal's structure and ground state.", "The magnetic order is undecided, since the lowest states are too close to rank with confidence.", "The gap depends on the order: in r²SCAN+rVV10 and on the same k-points, another state, with opposed spins and no net moment, has a gap that is 0.07 eV wider."], "on_the_method": {"known_error": "None applies, since it gives no value."}}, "run_times": {"this_property": ["The learned potential PET-OMat, first guess at the structure, which DFT may not use (79 atoms): 58 s on 4 vCPUs (AMD EPYC).", "The learned potential PET-OMat, screening and relaxations of candidate slabs, 6 runs: from 9 s (at most 96 atoms) to 15 min (at most 200 atoms, 9 faces) on 16 vCPUs (Intel Xeon), summing to 29 min.", "r²SCAN+rVV10 single point, 13 runs (spin-polarised): from 20 s (79 atoms, 20 k-points) to 14 min (237 atoms, 12 k-points, cell with vacuum) on 16 vCPUs, summing to 92 min.", "r²SCAN+rVV10 single point, 3 runs (237 atoms, spin-polarised, cell with vacuum): from 35 min (32 k-points) to 1.7 h (25 k-points) on 32 vCPUs (Intel Xeon), summing to 2.9 h.", "r²SCAN+rVV10 relaxation in a fixed cell, 2 runs (6 k-points, spin-polarised, cell with vacuum): 16 min (158 atoms, 14 steps) and 38 min (237 atoms, 20 steps) on 16 vCPUs (Intel Xeon).", "r²SCAN+rVV10 single point with band energies, 2 runs (12 k-points, spin-polarised): 18 s (79 atoms, bands at 1 k-point) and 49 min (237 atoms, bands at 17 k-points, cell with vacuum) on 16 vCPUs.", "HSE06 single point with band energies (79 atoms, 12 k-points, bands at 4 k-points, spin-polarised): 2.3 min on 32 vCPUs (Intel Xeon).", "Together these used 154 vCPU-hours.", "These runs were for 4 cuts of its faces together."]}}